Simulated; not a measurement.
{"formula": "MgRh2Pt8", "space_group": "C2/m", "property": "electric field gradients and quadrupole couplings", "method": {"name": "r²SCAN", "program": "dft", "known_error": "These runs use the DFT code's usual PAW data, as the ground state did."}, "notes": ["The gradients are for atoms at rest. Vzz is the tensor's principal value of largest size. A coupling is the size of eQVzz/h, for the isotope's tabulated quadrupole moment Q (Stone, IAEA, INDC(NDS)-0833, 2021). A site's number counts its element's sites in the structure's order.", "Spin–orbit coupling is left out, which can move the gradients at and beside Pt. In our tests it moved some heavy elements' by next to nothing, and Bi's in Bi₂Se₃ by over half.", "The gradients are those of the magnetic state, whose order, uneven filling of the orbitals or slight distortion can give a site a gradient or an asymmetry that the structure's symmetry forbids. Where it makes a site's atoms differ, the largest is given. An NQR line leaves out the hyperfine field of that order, which would split it.", "The remaining notes are on the crystal's structure and ground state.", "The magnetic orders were compared without spin–orbit coupling, which is strong on Rh, and can change which is lowest."], "caution": "Some of these results are doubtful; see the notes after them.", "structure": {"cell": {"a": 14.118, "b": 3.901, "c": 6.21, "beta": 105.45}, "sites": [["Mg", "2a", 0, 0, 0], ["Rh", "4i", 0.2764, 0, 0.368], ["Pt", "4i", 0.0931, 0, 0.4474], ["Pt", "4i", 0.1819, 0, 0.9157], ["Pt", "4i", 0.3636, 0, 0.8152], ["Pt", "4i", 0.4537, 0, 0.2733]], "relaxed_in": "r²SCAN", "starting_structure": "a calculated one from the Alexandria database"}, "values": {"sites": {"Mg": {"Vzz_1e21_V_per_m2": -0.15, "asymmetry": 0.88, "isotope": "25Mg", "quadrupole_coupling_size_MHz": 0.717, "highest_NQR_line_MHz": 0.193}, "Rh": {"Vzz_1e21_V_per_m2": -0.41, "asymmetry": 0.48}, "Pt1": {"Vzz_1e21_V_per_m2": -2.93, "asymmetry": 0.04, "Vzz_axis": "at 52° to its shortest bond (to Pt)"}, "Pt2": {"Vzz_1e21_V_per_m2": 2.01, "asymmetry": 0.31, "Vzz_axis": "along its bonds to Pt and Rh"}, "Pt3": {"Vzz_1e21_V_per_m2": 2.47, "asymmetry": 0.52, "Vzz_axis": "at 90° to its shortest bond (to Pt)"}, "Pt4": {"Vzz_1e21_V_per_m2": 2.33, "asymmetry": 0.15, "Vzz_axis": "at 27° to its shortest bond (to Rh)"}}}, "ground_state": {"method": "r²SCAN", "program": "dft", "energy_above_hull_meV_per_atom": 31, "magnetic_order": "ferromagnetic", "kind_of_order_is_decided_in_this_method": false}, "notes_on_the_results": {"notes": ["By Löwdin's projections in the DFT code, Pt1's d orbitals hold 8.96 electrons, and dxy + dx²−y² − (dxz + dyz)/2 − dz² is −0.11, with z along the axis of Vzz; Pt3's d orbitals hold 8.99 electrons, and dxy + dx²−y² − (dxz + dyz)/2 − dz² is −0.08, with z along the axis of Vzz; Pt4's d orbitals hold 9.01 electrons, and dxy + dx²−y² − (dxz + dyz)/2 − dz² is −0.01, with z along the axis of Vzz. These counts move charge from anions to cations, so they compare only between sites with like neighbours, and to about 0.03 electron. A positive imbalance makes Vzz more positive, but uneven p orbitals, which aren't counted, often outweigh it.", "The gradient at Pt1, Pt2, Pt3 and Pt4 is what is left of large parts that cancel.", "At Mg and Rh, a coarser mesh of k-points may change the gradient by up to a quarter, or by 0.04 × 10²¹ V/m² where it is small.", "We haven't compared a gradient at Pt1, Pt2, Pt3 and Pt4 with measurement, so the known error doesn't cover it.", "Where the asymmetry is near 1, Vzz's sign and axis say little.", "The remaining notes are on the crystal's structure and ground state.", "The magnetic order is undecided, since the lowest states are too close to rank with confidence. DFT often gives a metal weak moments that the real one lacks, so this one's may not be real.", "Spin–orbit coupling takes the ground state's largest spin moment from 0.37 to 0.22 μB."]}, "run_times": {"this_property": ["r²SCAN single point with electric field gradients (11 atoms, 1,250 k-points, spin-polarised): 2.9 min on 16 vCPUs (Intel Xeon).", "r²SCAN single point with electric field gradients on a coarser k-mesh as a check (11 atoms, 600 k-points, spin-polarised): 62 s on 16 vCPUs (Intel Xeon).", "r²SCAN single point (11 atoms, 588 k-points, spin-polarised): 51 s on 16 vCPUs (AMD EPYC).", "Together these used 77 vCPU-minutes."]}}